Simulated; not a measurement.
{"formula": "BaAgCd2", "space_group": "Cmcm", "property": "orbital make-up of the electronic states", "method": {"name": "r²SCAN, with Löwdin's projections of the states", "program": "our DFT code", "known_error": "In our tests on 61 crystals, our DFT code and VASP agreed within 0.05 eV on a centre and 1 point on a share nine times in ten, but another choice of orbitals often changes a share by 10 to 60% of itself, and typically moves a centre by 0.1 eV, or by 0.3 for an early metal's d and 0.7 for a metal's p."}, "notes": ["Our DFT code projects the states on free atoms' orbitals, made orthogonal by Löwdin's method, and our own script averages over energy, so counts and shares are approximate.", "A shell's centre is the mean energy of the middle 80% of its filled states, over all its element's atoms, and its marks are the means around their 10% and 90% points. Its count includes its share of the bonds, so a formally empty shell has one too.", "In our tests against measurement (in arXiv:1505.05245 and arXiv:2007.11150), r²SCAN put the d states of Zn and Cd 1.6 to 3.2 eV too high.", "Energies are from the Fermi level, and states are counted down to −12 eV, or −17 for Ba 5p and Cd 4d. A shell may have gaps between its marks, so its centre is a mean and needn't be a level. Weight in a distant band can pull a mark far out, and the centre too.", "Densities of states are of both spins, and are converged to about 5%, except beside narrow peaks and in dips. Those at the Fermi level are averaged over about 0.1 eV, so beside a steep edge they take in its tail.", "The empty d shell of Ba is projected on for the shares, and not for the counts.", "The d shell of Ba is wide enough to take in part of the neighbours' states, so its weight at the Fermi level can be too high.", "These states are calculated without spin–orbit coupling, which would split Ba 5p."], "caution": "Some of these results are doubtful; see the notes after them.", "values": {"filled_shells": {"Ba 5p": {"electrons_per_atom": 6.0, "centre_eV": -14.11, "lower_mark_eV": -14.2, "upper_mark_eV": -14.0}, "Ag 4d": {"electrons_per_atom": 9.9, "centre_eV": -5.11, "lower_mark_eV": -5.5, "upper_mark_eV": -4.7}, "Cd 4d": {"electrons_per_atom": 10.0, "centre_eV": -9.03, "lower_mark_eV": -9.3, "upper_mark_eV": -8.8}}, "states_at_the_fermi_level_per_eV_per_atom": 0.43, "mean_states_per_eV_per_atom_in_ranges_from_the_fermi_level": {"−1.5 to 0 eV": 0.41, "−0.3 to 0 eV": 0.57, "0 to 0.3 eV": 0.39, "0 to 1.5 eV": 0.49}, "shares_at_the_fermi_level_percent": {"Ba 5d": 42, "Ag 4d": 2, "Cd 4d": 1, "the rest": 56}, "states_at_the_fermi_level_per_eV_per_atom_of_its_element": {"Ba 5d": 0.73, "Ag 4d": 0.026, "Cd 4d": 0.004}}, "structure": {"cell": {"a": 4.703, "b": 11.343, "c": 8.258}, "sites": [["Ba", "4c", 0, 0.0595, 0.25], ["Ag", "4c", 0, 0.7751, 0.25], ["Cd", "8f", 0, 0.3486, 0.0603]], "relaxed_in": "r²SCAN", "starting_structure": "a calculated one from the Alexandria database"}, "ground_state": {"method": "r²SCAN", "program": "our DFT code", "energy_above_hull_meV_per_atom": 0, "magnetic_order": "none"}, "notes_on_the_results": {"notes": ["Within 1.5 eV of the Fermi level the density of states, per eV and atom and averaged over about 0.1 eV, is highest (0.76) at +1.10 eV. Within 1.5 eV of the Fermi level it is lowest (0.30) at −0.70 eV.", "The rest of the states lies in shells that aren't named, such as most elements' outer s, or in no orbital, as between the atoms. At the Fermi level it is so large that the named shells are a poor description. Most metals' empty p shells aren't projected on, so their neighbours' counts and shares take in part of that weight."]}, "run_times": {"this_property": ["Our DFT code, r²SCAN single point with density of states, 2 runs (8 atoms, 320 k-points, 1,800-point k-mesh for the density of states): 19 to 44 s each on 16 vCPUs.", "Of these, the runs added for the analysis of the shells (methods run: r²SCAN) used 12 vCPU-minutes.", "Of these, the runs added for the analysis of the Fermi level (methods run: r²SCAN) used 5.1 vCPU-minutes.", "A calculation may also rest on runs that weren't added for it."]}}